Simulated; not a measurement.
{"formula": "Rb4CuPu3O12", "space_group": "P1", "property": "orbital make-up of the electronic states", "method": {"name": "r²SCAN+U (U = 1 eV on Pu), with Löwdin's projections of the states", "program": "dft", "known_error": "We haven't tested it with a U on an f shell, and without a U another choice of orbitals often changes a share by 10 to 60% of itself, and typically moves a centre by 0.1 eV, or by 0.3 for an early metal's d and 0.7 for a metal's p."}, "notes": ["The DFT code projects the states on free atoms' orbitals, made orthogonal by Löwdin's method, and our own script averages over energy, so counts and shares are approximate.", "A shell's centre is the mean energy of the middle 80% of its filled states, over all its element's atoms, and its marks are the means around their 10% and 90% points. Its count includes its share of the bonds, so a formally empty shell has one too.", "What a shell has below the lowest energy that is counted, as in the 2s bands of N, O and F, is left out, so its count can be short.", "Energies are from the valence-band top, and states are counted down to −12 eV, or −17 for Rb 4p. A shell may have gaps between its marks, so its centre is a mean and needn't be a level. Weight in a distant band can pull a mark far out, and the centre too.", "The U lowers the filled states of the shell that it acts on and raises the empty ones, so these figures depend on its size.", "In reality the 5f states of Pu are much changed by spin–orbit coupling and by correlation, which are left out, so their figures are only a rough guide.", "The shares of the highest filled and the lowest empty state are means over any states that are degenerate with them. Those within 0.3 eV can differ, since a flatter band nearby can outweigh that state.", "The rest of the states lies in shells that aren't named, such as most elements' outer s, or in no orbital, as between the atoms. Most metals' empty p shells aren't projected on, so their neighbours' counts and shares take in part of that weight.", "The d shell of Pu is wide enough to take in part of the neighbours' states, so its weight in the filled states can be too high.", "These states are calculated without spin–orbit coupling, which would split Rb 4p.", "The remaining notes are on the crystal's structure and ground state.", "With spin–orbit coupling a gap in r²SCAN+U is usually too narrow, so it needn't be nearer the real one than the gap without.", "r²SCAN+U can choose the wrong magnetic order, or give one to a crystal that really has none.", "With a U, an order of the f orbitals can distort a crystal far more than it really does."], "caution": "The crystal's structure or ground state is in some doubt; see the notes after the results.", "structure": {"cell": {"a": 7.487, "b": 7.501, "c": 7.552, "alpha": 109.59, "beta": 109.46, "gamma": 108.98}, "sites": [["Rb", "1a", 0, 0, 0], ["Rb", "1a", 0.0027, 0.5506, 0.5007], ["Rb", "1a", 0.4496, 0.9962, 0.5002], ["Rb", "1a", 0.499, 0.499, 0.9996], ["Cu", "1a", 0.8931, 0.1061, 0.4998], ["Pu", "1a", 0.4945, 0.5049, 0.5001], ["Pu", "1a", 0.505, 0.0033, 0.0091], ["Pu", "1a", 0.9961, 0.4952, 0.9923], ["O", "1a", 0.0158, 0.2716, 0.7878], ["O", "1a", 0.2361, 0.5058, 0.2422], ["O", "1a", 0.2368, 0.736, 0.9979], ["O", "1a", 0.2847, 0.2959, 0.4972], ["O", "1a", 0.2942, 0.0143, 0.8095], ["O", "1a", 0.4966, 0.7594, 0.7566], ["O", "1a", 0.5057, 0.2476, 0.2555], ["O", "1a", 0.7005, 0.7177, 0.5028], ["O", "1a", 0.7259, 0.9842, 0.2107], ["O", "1a", 0.7565, 0.4906, 0.7487], ["O", "1a", 0.761, 0.26, 0.9978], ["O", "1a", 0.9864, 0.7084, 0.1959]], "relaxed_in": "r²SCAN+U (U = 1 eV on Pu)", "starting_structure": "a calculated one from the Alexandria database"}, "values": {"filled_shells": {"Rb 4p": {"electrons_per_atom": 5.9, "centre_eV": -9.37, "lower_mark_eV": -9.6, "upper_mark_eV": -8.9}, "Cu 3d": {"electrons_per_atom": 9.6, "centre_eV": -0.67, "lower_mark_eV": -2.9, "upper_mark_eV": -0.1}, "Pu 6d": {"electrons_per_atom": 1.7, "centre_eV": -3.69, "lower_mark_eV": -6.3, "upper_mark_eV": -2.1}, "Pu 5f": {"electrons_per_atom": 4.8, "centre_eV": -2.27, "lower_mark_eV": -3.6, "upper_mark_eV": -0.7}, "O 2p": {"electrons_per_atom": 4.6, "centre_eV": -2.73, "lower_mark_eV": -4.3, "upper_mark_eV": -0.9}}, "shares_within_0.3_eV_of_the_valence_band_top_percent": {"Cu 3d": 57, "O 2p": 26, "Pu 5f": 10, "Pu 6d": 1, "the rest": 6}, "shares_within_0.3_eV_of_the_conduction_band_bottom_percent": {"Pu 5f": 88, "O 2p": 8, "Pu 6d": 1, "the rest": 3}, "shares_of_the_highest_filled_state_percent": {"Cu 3d": 48, "O 2p": 35, "Pu 5f": 14, "Pu 6d": 1, "the rest": 3}, "shares_of_the_lowest_empty_state_percent": {"Pu 5f": 96, "O 2p": 2, "the rest": 2}, "other_spins_edge_below_the_valence_band_top_eV": 0.03, "other_spins_edge_above_the_conduction_band_bottom_eV": 0.34, "top_and_bottom_have_opposite_spins": false}, "ground_state": {"method": "r²SCAN+U", "program": "dft", "energy_above_hull_meV_per_atom": 79, "magnetic_order": "ferrimagnetic", "kind_of_order_is_decided_in_this_method": false}, "notes_on_the_results": {"notes": ["The highest energy at which Rb 4p holds most of the states is −9.11 eV, and the next band begins 3.60 eV above that.", "The remaining notes are on the crystal's structure and ground state.", "The crystal's relaxation moved far from the starting structure.", "The crystal's structure is within 0.1 Å of space group Cm.", "The crystal's relaxation began in space group Im-3m with 20 atoms in the primitive cell, and didn't keep that symmetry.", "The ground state's moments on plutonium are the spins alone, without the orbital moments that spin–orbit coupling brings. The real moments on plutonium, and their order, may be quite different, or they may vanish.", "The magnetic order is undecided, since the lowest states are too close to rank with confidence.", "The gap depends on the order: in r²SCAN+U and on the same k-points, another state, with opposed spins and no net moment, has a gap that is 0.17 eV wider.", "The electrons with a U may settle in several states, and this is the lowest that a search found in this cell."]}, "run_times": {"this_property": ["r²SCAN+U single point with density of states (20 atoms, 5×5×5 k-mesh, 9×9×9 k-mesh for the density of states, spin-polarised): 11 min on 16 vCPUs (Intel Xeon)."]}}